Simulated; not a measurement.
{"formula": "Mg2SnS4", "space_group": "Pnma", "property": "point defect", "of": {"defect": "F on S's site", "site": ["S", "8d", 0.1683, 0.5041, 0.2428]}, "method": {"name": "r²SCAN supercell at one k-point, searched from several starting structures in PBEsol, corrected for its size, and set against HSE06's band edges", "program": "VASP 6.6.1, with our DFT code for the band edges and the permittivity, and pydefect 0.10.1 for the correction"}, "notes": ["F₂ is taken as no richer than at 1000 K and 1 bar, and all else is at 0 K.", "The remaining notes are on the crystal's structure and ground state.", "The gap in r²SCAN is typically 20 to 30% too narrow, by our tests."], "caution": "Some of these results are doubtful; see the notes after them.", "structure": {"cell": {"a": 13.011, "b": 7.541, "c": 6.242}, "sites": [["Mg", "4a", 0, 0, 0], ["Mg", "4c", 0.2306, 0.25, 0.4987], ["Sn", "4c", 0.41, 0.25, 0.9247], ["S", "4c", 0.0752, 0.25, 0.7511], ["S", "4c", 0.4078, 0.25, 0.3036], ["S", "8d", 0.1683, 0.5041, 0.2428]], "relaxed_in": "r²SCAN", "starting_structure": "a calculated one from the Materials Project"}, "values": {"host_band_gap_eV": 3.24, "stable_charges": [1, -1], "further_charges_may_be_stable": true, "transition_levels": [{"charges": "+1/-1", "above_valence_band_eV": 1.89, "below_conduction_band_eV": 1.35}], "formation_energy_with_fermi_level_at_valence_band_top_eV": {"+1": 0.06, "0": 1.99, "-1": 3.84}, "formation_energy_with_fermi_level_in_mid_gap_eV": 1.68, "growth_for_these_energies": {"favours_the_defect": "most", "chemical_potentials_from_elements_at_0_K_eV": {"F": -4.32, "S": -0.49}, "in_equilibrium_with": ["the phases into which the crystal would decompose, in its place", "solid MgS from the Materials Project", "solid SnS₂ from the Materials Project", "solid MgF₂ from the Materials Project", "solid Sn₂S₃ from the Materials Project"]}, "capture_of_a_carrier": {"charge_before": -1, "captures": "hole", "zero_phonon_line_eV": 1.85, "relaxation_energy_eV": 0.71, "mean_phonon_energy_meV": 29, "huang_rhys_factor": 24.8, "classical_barrier_to_nonradiative_capture_eV": 0.45, "emission_peak_if_radiative_eV": 1.14, "emission_width_at_300_K_eV": 0.47}}, "ground_state": {"method": "r²SCAN", "program": "our DFT code", "energy_above_hull_meV_per_atom": 10, "magnetic_order": "none"}, "notes_on_the_results": {"notes": ["Charges from +1 to −1 were calculated, in a supercell of 56 atoms whose images lie 9.8 Å apart. There, at one mean-value k-point, away from Γ, VASP relaxed 15 defect structures with PBEsol, and then, with r²SCAN, the best at each charge that the defect held. A relaxation stops, often at its first step in the second functional, once it is predicted to gain under 4 meV more in the first or 8 meV in the second, and that gain is counted. One that runs out of steps may have up to 50 meV left. The size correction (after Kumagai and Oba) uses a static permittivity of 9.5 to 10.8 by axis. Of three sites it is on the one that is lowest at a charge of +1, by 0.03 and 0.16 eV in PBEsol. Its other charges were started only there, and on another site its levels may differ.", "Aligned by the mean electrostatic potential, HSE06's valence-band top lies 0.42 eV below r²SCAN's, and its conduction-band bottom 0.14 eV above r²SCAN's, whose gap is 2.69 eV with the supercell's settings. These values leave out spin–orbit coupling, which hardly changes the ground state's gap. Unless it is said below, a deep level stays put while those edges move, so its depth changes by that edge's shift.", "The level (+1/−1) takes more than one electron at once, but there the charge 0 lies 0.04 eV higher, so near that a negative U isn't shown.", "At a charge of +1, it has 1 Sn at 2.06 Å and 1 Mg at 2.52 Å, where S had 1 Sn at 2.40 Å and 3 Mg at 2.62 to 2.74 Å (of which 2 Mg are now 2.94 to 3.27 Å away), and lies 0.6 Å off the site. At a charge of −1, it has 2 Mg at 1.96 to 2.00 Å, where S had 1 Sn at 2.40 Å and 3 Mg at 2.62 to 2.74 Å (of which 1 Mg is now 3.92 Å away and 1 Sn is now 2.81 Å away), and lies 1.0 Å off the site.", "These energies put the crystal 10 meV per atom above its competing phases of other formulas, which is within the functional's error, so it is taken as level with them, which narrows the chemical potentials' range or fixes them.", "At a charge of −1 the defect can capture a hole from the valence-band top, which frees 1.85 eV. The atoms then move, by 4.4 amu^½ Å in mass-weighted distance, and give 0.71 eV to phonons, so the emission peaks at 1.14 eV. Of that relaxation, 0.16 eV is the correction for the cell's size, mostly for the ions' polarisation beyond it. The motion and its forces are only those within the cell. By the forces that set off that motion, the phonons' mean energy is 29 meV, and so the Huang–Rhys factor is 25. That makes the band 0.34 eV wide at half its height in the cold, and 0.47 eV at 300 K. The two states' parabolas cross 0.45 eV up, which is the classical barrier to capture without light. Any error in HSE06's gap passes into these energies. This capture is at the level (0/−1), 1.85 eV above the valence-band top and 1.39 eV below the conduction-band bottom. That isn't among the levels above, since the state at a charge of 0 misses being stable by 0.04 eV where it comes nearest. In that state, with one unpaired electron and 61% of the atoms' spin on one Sn and one S, it has 2 Mg at 2.00 to 2.05 Å, where S had 1 Sn at 2.40 Å and 3 Mg at 2.62 to 2.74 Å (of which 1 Mg is now 3.79 Å away and 1 Sn is now 2.72 Å away), and lies 0.8 Å off the site. Stiff modes rule the phonons' mean energy, so the Huang–Rhys factor is a lower bound. In our tests in GaN, this method's emission peaks were 0.15 to 0.9 eV too low.", "Only the nearest neighbours are listed, so longer bonds may be left out. HSE06 often makes so wide a gap too narrow, by a few tenths of an eV or, in the widest, by over 2 eV, so levels may lie further from one edge or both than is given, and one just inside the true gap may be missed. The edges' error also passes into the formation energies of charged states, and of those with a shallow or localised carrier."], "on_the_method": {"known_error": "Twenty donors' levels were 0.15 eV from measured ones on average, but the seven deeper than 0.1 eV were 0.4 off and the worst 1.4; formation energies were 0.5 eV off for Schottky and Frenkel pairs, nearly all in halides, and a like calculation of neutral oxygen vacancies was 0.8 eV off."}}, "run_times": {"this_property": ["Our DFT code, r²SCAN single point (28 atoms, 18 k-points): 11 s on 4 vCPUs (AMD EPYC).", "Our DFT code, HSE06 single point (28 atoms, 18 k-points): 98 s on 32 vCPUs (Intel Xeon).", "Our DFT code, r²SCAN single point with band energies (28 atoms, 32 k-points, bands at 4 k-points): 16 s on 4 vCPUs (AMD EPYC).", "Our DFT code, r²SCAN DFPT Γ-point phonons, permittivity and Born charges with their ground state (28 atoms, 24 k-points, further k-points of its own for the field's response): 2.8 min on 16 vCPUs (AMD EPYC).", "pydefect, finite-size charge corrections, 14 runs: 2 to 3 s each on 4 vCPUs, summing to 30 s.", "Its runs, timed or not, include those on the perfect crystal, and any on an element, but not those behind its hull of competing phases."]}}